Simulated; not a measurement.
{"formula": "Er5Au2Sb", "space_group": "I4/mcm", "property": "relaxed structure and formation energy", "method": {"name": "r²SCAN", "program": "our DFT code", "known_error": "On compounds of trivalent lanthanides with 4f in the core in our tests, it missed measured volumes by 1.5% and five formation enthalpies by 0.1 eV per atom on average. Its competing phases and elements may have used one too. Put on one zero, their energies agreed within 0.13 meV per atom in nine of ten, but about one magnetic run in fifty ended in another state."}, "notes": ["A learned potential took the relaxation's first steps, and DFT finished it. No distortion of lower symmetry was looked for, except any that an order of spins or orbitals brings, so the crystal may be unstable against one.", "The values with spin–orbit coupling rest on a further run, with no atom moved. All the others leave it out. The coupling's change in the states at the Fermi level is from a coarse mesh of k-points, which in our tests left it up to 0.06 per eV per atom off.", "The hull is built from a list of measured and predicted phases of these elements, in the same method. Most of those were relaxed by a learned potential and then loosely by DFT, which in a few left the potential's cell as it was.", "The states at the Fermi level are averaged over about 0.1 eV.", "A label such as Er1 counts that element's sites, in the structure's order.", "Our list of phases has no other structure of this formula, so none was compared.", "Er is calculated as trivalent, with its 4f electrons held in the core, so their moment and levels are left out. Its PAW file is pslibrary's, regenerated with an added f projector that was set by agreement with VASP.", "Its values with spin–orbit coupling are our DFT code's without it, plus the changes that VASP finds in r²SCAN, since our DFT code can't add it with our PAW files that hold 4f electrons in the core."], "structure": {"cell": {"a": 7.963, "c": 12.822}, "sites": [["Er", "4c", 0, 0, 0], ["Er", "16l", 0.1553, 0.6553, 0.1419], ["Au", "8h", 0.3624, 0.8624, 0], ["Sb", "4a", 0, 0, 0.25]], "relaxed_in": "r²SCAN", "before_relaxation": {"source": "a calculated one from the Materials Project", "space_group": "I4/mcm", "cell": {"a": 8.047, "c": 12.934}, "sites": [["Er", "4c", 0, 0, 0], ["Er", "16l", 0.1566, 0.6566, 0.1433], ["Au", "8h", 0.3637, 0.8637, 0], ["Sb", "4a", 0, 0, 0.25]]}}, "values": {"formation_energy_eV_per_atom": -0.878, "energy_above_hull_meV_per_atom": 10, "band_gap_eV": 0.0, "states_at_fermi_level_per_eV_per_atom": 0.75, "unenhanced_sommerfeld_coefficient_mJ_per_K2_per_mol_of_atoms": 1.77, "density_g_per_cm3": 11.05, "volume_Å3_per_atom": 25.41, "magnetic_order_without_4f_moments": "none", "formation_energy_with_spin_orbit_eV_per_atom": -0.882, "band_gap_with_spin_orbit_eV": 0.0, "states_at_fermi_level_with_spin_orbit_per_eV_per_atom": 0.77, "dimensions_of_bonding": 3, "is_polar": false, "nearest_neighbours_Å": {"Er–Au": 2.96, "Er–Sb": 3.21}, "neighbours": {"Er1": "4 Au at 3.09 Å, 2 Sb at 3.21 Å and 8 Er at 3.52 Å", "Er2": "3 Au at 2.96 Å, 2 Sb at 3.31 Å and 7 Er at 3.50 to 3.72 Å", "Au": "8 Er (6 at 2.96 and 2 at 3.09 Å) and 1 Au at 3.10 Å", "Sb": "10 Er (2 at 3.21 and 8 at 3.31 Å)"}, "lowest_mixture_of_other_formulas": [{"formula": "Er2Au", "space_group": "Pnma", "share_of_atoms": 0.75, "formation_energy_eV_per_atom": -0.74, "structure_is_from": "the Materials Project"}, {"formula": "ErSb", "space_group": "Fm-3m", "share_of_atoms": 0.25, "formation_energy_eV_per_atom": -1.329, "structure_is_from": "the Materials Project"}], "energy_above_that_mixture_meV_per_atom": 10}, "notes_on_the_results": {"notes": ["The formation energy is relative to hcp Er (with weak ferromagnetic 5d moments in r²SCAN; another order or stacking of that metal may lie slightly lower), fcc Au and rhombohedral Sb.", "The relaxed crystal is itself among the listed phases, one from the Materials Project, and the Materials Project or the COD lists a sample in its space group.", "Formation energies here have false steps from one lanthanide to the next. The energy above the hull mostly cancels these steps. These calculations overstate the lanthanides' contraction.", "No lower state came from starting with parallel or opposed spins.", "In r²SCAN the crystal came out without moments, but a metal with much Er can have a lower state with weak 5d moments, as the element has. Its formation energy, and any height above the hull, would then be slightly too high."]}, "run_times": {"relaxation_and_ground_state": ["Our DFT code, r²SCAN single point, 8 runs (16 atoms): from 12 s (75 k-points, light settings) to 36 s (245 k-points) on 4 vCPUs (AMD EPYC), summing to 3.3 min.", "Our DFT code, r²SCAN single point, 8 runs (16 atoms, 75 k-points, spin-polarised, light settings): 15 to 28 s each on 16 vCPUs (AMD EPYC), summing to 2.6 min.", "Our DFT code, r²SCAN relaxation (16 atoms, 5×5×5 k-mesh, 5 steps): 14 s on 16 vCPUs (AMD EPYC).", "Our DFT code, r²SCAN single point with band energies (16 atoms, 5×5×5 k-mesh, bands at 70 k-points): 17 s on 16 vCPUs (AMD EPYC)."]}}